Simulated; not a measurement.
{"formula": "Rb6SeI2Br2", "space_group": "C2/m", "property": "relaxed structure and formation energy", "method": {"name": "r²SCAN+rVV10", "program": "dft"}, "notes": ["A learned potential took the relaxation's first steps, and DFT finished it. No distortion of lower symmetry was looked for, except any that an order of spins or orbitals brings, so the crystal may be unstable against one.", "The values with spin–orbit coupling rest on a further run, with no atom moved. All the others leave it out.", "The hull is built from a list of measured and predicted phases of these elements, in the same method. Most of those were relaxed by a learned potential and then loosely by DFT, which in a few left the potential's cell as it was.", "A label such as Rb1 counts that element's sites, in the structure's order.", "The formation energy is relative to bcc Rb, trigonal Se, solid I₂ and solid Br₂.", "Our list of phases has no other structure of this formula, so none was compared.", "The gap in r²SCAN+rVV10 is typically 20 to 30% too narrow, by our tests."], "values": {"formation_energy_eV_per_atom": -1.629, "energy_above_hull_meV_per_atom": 59, "cohesive_energy_eV_per_atom": 2.86, "band_gap_eV": 1.93, "gap_is_direct": true, "least_direct_gap_eV": 1.93, "density_g_per_cm3": 3.11, "volume_Å3_per_atom": 48.88, "magnetic_order": "none", "formation_energy_with_spin_orbit_eV_per_atom": -1.623, "band_gap_with_spin_orbit_eV": 1.86, "least_direct_gap_with_spin_orbit_eV": 1.86, "dimensions_of_bonding": 3, "is_polar": false, "nearest_neighbours_Å": {"Rb–Se": 3.25, "Rb–Br": 3.39, "Rb–I": 3.68}, "neighbours": {"Rb1": "1 Se at 3.25 Å, 2 Br at 3.44 Å and 2 I at 3.69 Å [RbSeBr₂I₂ square pyramid]", "Rb2": "1 Se at 3.33 Å, 2 Br at 3.39 and 3.49 Å and 2 I at 3.68 and 3.69 Å [RbSeBr₂I₂ square pyramid]", "Se": "6 Rb (2 at 3.25 and 4 at 3.33 Å)", "I": "6 Rb (2 at 3.68 and 4 at 3.69 Å)", "Br": "6 Rb (2 at 3.39, 2 at 3.44 and 2 at 3.49 Å)"}, "lowest_mixture_of_other_formulas": [{"formula": "RbBr", "space_group": "Pm-3m", "share_of_atoms": 0.364, "formation_energy_eV_per_atom": -1.985, "structure_is_from": "the Materials Project"}, {"formula": "RbI", "space_group": "Fm-3m", "share_of_atoms": 0.364, "formation_energy_eV_per_atom": -1.71, "structure_is_from": "the Materials Project"}, {"formula": "Rb2Se", "space_group": "Pnma", "share_of_atoms": 0.273, "formation_energy_eV_per_atom": -1.264, "structure_is_by_analogy": true}], "energy_above_that_mixture_meV_per_atom": 59}, "structure": {"cell": {"a": 8.683, "b": 14.879, "c": 8.826, "beta": 109.42}, "sites": [["Rb", "4i", 0.2316, 0, 0.7762], ["Rb", "8j", 0.2238, 0.168, 0.2108], ["Se", "2a", 0, 0, 0], ["I", "4h", 0, 0.1763, 0.5], ["Br", "4g", 0, 0.3419, 0]], "relaxed_in": "r²SCAN+rVV10", "before_relaxation": {"source": "a calculated one from the Alexandria database", "space_group": "C2/m", "cell": {"a": 8.916, "b": 15.119, "c": 9.052, "beta": 109.75}, "sites": [["Rb", "4i", 0.2269, 0, 0.7817], ["Rb", "8j", 0.2204, 0.1679, 0.2102], ["Se", "2a", 0, 0, 0], ["I", "4h", 0, 0.1762, 0.5], ["Br", "4g", 0, 0.3419, 0]]}}, "notes_on_the_results": {"notes": ["The RbBr in the mixture lies 3 meV per atom below its usual form, which is in space group Fm-3m (COD 9009737).", "The Rb₂Se in the mixture lies 3 meV per atom below a measured form, which is in space group Fm-3m (COD 1535077).", "No moments survive from a start with parallel spins.", "The band gap is direct, at Γ."], "on_the_method": {"known_error": "On compounds with a large volume per atom in our tests, it missed measured formation enthalpies by 0.06 eV per atom and volumes by 1.7% on average. Its competing phases and elements may have used any of our builds. Put on one zero, their energies agreed within 0.13 meV per atom in nine of ten, but about one magnetic run in fifty ended in another state."}}, "run_times": {"relaxation_and_ground_state": ["The learned potential PET-MAD, first guess at the structure, which DFT may not use (11 atoms): 13 s on 4 vCPUs (AMD EPYC).", "r²SCAN+rVV10 single point, 2 runs (11 atoms): 13 s (16 k-points) and 30 s (3×3×3 k-mesh, spin-polarised) on 4 vCPUs (Intel Xeon).", "r²SCAN+rVV10 relaxation, 2 runs (11 atoms): 13 s (3×3×3 k-mesh, 6 steps) and 13 s (84 k-points, 2 steps) on 16 vCPUs (Intel Xeon).", "r²SCAN+rVV10 single point with band energies (11 atoms, 3×3×3 k-mesh, bands at 51 k-points): 9 s on 16 vCPUs (Intel Xeon).", "r²SCAN+rVV10 single point with band energies (11 atoms, 3×3×3 k-mesh, bands at 10 k-points): 20 s on 4 vCPUs (Intel Xeon).", "r²SCAN+rVV10+SOC single point with band energies (11 atoms, 16 k-points, bands at 10 k-points): 18 s on 16 vCPUs (Intel Xeon).", "Together these used 19 vCPU-minutes."]}}